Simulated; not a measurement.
{"series": "Exchange of hydroxide, oxide or water for C₂H₅NO₂, to give Ti(IV) with 2 × glycinate, at a net charge of q", "what_changes": "the net charge q, by protons", "about": "These values are gathered from the members' own records, and the series may have further members that aren't given here. A pair of members is compared in the methods that have both. The methods disagree on it if two put it in opposite orders, each by more than any stated margin, and it's otherwise too close to tell if one is within that margin. Signs are counted likewise. A percentage is null where the mean size is within the margin. Agreement between methods doesn't show that they're right.", "quantities": [{"quantity": "log₁₀ K of exchange, with 12 outer waters", "methods_and_checks": ["Single points in def2-TZVPD and SMD water, with any CCSD(T) in a local approximation (DLPNO) and near its basis limit, on B3LYP-D4's structures and vibrations of the lowest forms that a learned potential proposed, at 25 °C. Any CCSD(T) has ωB97M-V's outer waters. All methods share their arrangements, which scatter by about 6 kJ/mol a solute, so small differences between members may be chance. We found too few measured constants of this sort to check it. As a rough guide, this is the check of our binding constants. Against 553 binding constants that were measured, or follow from measured constants, ωB97M-V's values with 12 outer waters were 2.5 powers of ten off on average (50% of their mean size), with a mean error of +1.8.", {"for": ["q = 0", "q = −2"], "about": "The local approximation can err more for a metal's oxo ions than for other species. On seven such reactions it was within 0.04 eV of canonical CCSD(T) for four, and off by 1.0, 2.2 and 2.3 powers of ten for the rest, the last being for HMnO₄'s pKa with no outer waters, which it puts at −2.0 against the canonical −4.3 (about 50% off)."}], "members": [{"member": "q = +2", "note": "[TiO(C₂H₅NO₂)(H₂O)₄]²⁺ + C₂H₅NO₂ ⇌ [TiO(C₂H₅NO₂)₂(H₂O)₃]²⁺ + H₂O.", "ωB97M-V": -0.1, "PBE0-D3(BJ)": -0.1, "r²SCAN-D4": -1.3}, {"member": "q = 0", "note": "[Ti(C₂H₄NO₂)(OH)₃(H₂O)] + C₂H₅NO₂ ⇌ [Ti(C₂H₄NO₂)₂(OH)₂] + 2 H₂O.", "ωB97M-V": -2.2, "PBE0-D3(BJ)": -1.1, "r²SCAN-D4": -3.2, "CCSD(T)": -0.6}, {"member": "q = −2", "note": "[TiO(C₂H₄NO₂)(OH)₃(H₂O)]²⁻ + C₂H₅NO₂ ⇌ [TiO(C₂H₄NO₂)₂(OH)₂]²⁻ + 2 H₂O.", "ωB97M-V": 5.4, "PBE0-D3(BJ)": 6.1, "r²SCAN-D4": 4.5, "CCSD(T)": 6.4}], "agreement": {"margin": 0.5, "all methods": {"on_each_member's_sign": {"agree": 2, "disagree": 0, "too_close_to_tell": 1}, "on_each_pair's_order": {"agree": 3, "disagree": 0}}, "PBE0-D3(BJ) against ωB97M-V": {"on_each_member's_sign": {"agree": 2, "disagree": 0, "too_close_to_tell": 1}, "on_each_pair's_order": {"agree": 3, "disagree": 0}, "mean_difference": 0.6, "mean_absolute_difference_as_percent_of_the_mean_size": 23.4, "mean_absolute_difference_in_changes_between_members_as_percent_of_their_mean_size": 14.5}, "r²SCAN-D4 against ωB97M-V": {"on_each_member's_sign": {"agree": 2, "disagree": 0, "too_close_to_tell": 1}, "on_each_pair's_order": {"agree": 3, "disagree": 0}, "mean_difference": -1.03, "mean_absolute_difference_as_percent_of_the_mean_size": 40.3, "mean_absolute_difference_in_changes_between_members_as_percent_of_their_mean_size": 3.9}, "CCSD(T) against ωB97M-V": {"on_each_member's_sign": {"agree": 2, "disagree": 0}, "on_each_pair's_order": {"agree": 1, "disagree": 0}, "mean_difference": 1.3, "mean_absolute_difference_as_percent_of_the_mean_size": 34.2, "mean_absolute_difference_in_changes_between_members_as_percent_of_their_mean_size": 7.9}}}, {"quantity": "log₁₀ K of exchange, with no outer waters", "methods_and_checks": ["Single points in def2-TZVPD and SMD water, with any CCSD(T) in a local approximation (DLPNO) and near its basis limit, on B3LYP-D4's structures and vibrations of the lowest forms that a learned potential proposed, at 25 °C. Each species' form was chosen by ωB97M-V, allowing for outer waters, and so needn't be its lowest without them, or in another method. We found too few measured constants of this sort to check it. As a rough guide, this is the check of our binding constants. Against 553 binding constants that were measured, or follow from measured constants, ωB97M-V's values with no outer waters were 9.3 powers of ten off on average (185% of their mean size), with a mean error of +9.3.", {"for": ["q = 0", "q = −2"], "about": "The local approximation can err more for a metal's oxo ions than for other species. On seven such reactions it was within 0.04 eV of canonical CCSD(T) for four, and off by 1.0, 2.2 and 2.3 powers of ten for the rest, the last being for HMnO₄'s pKa with no outer waters, which it puts at −2.0 against the canonical −4.3 (about 50% off)."}], "members": [{"member": "q = +2", "note": "[TiO(C₂H₅NO₂)(H₂O)₄]²⁺ + C₂H₅NO₂ ⇌ [TiO(C₂H₅NO₂)₂(H₂O)₃]²⁺ + H₂O.", "ωB97M-V": 7.5, "PBE0-D3(BJ)": 7.8, "r²SCAN-D4": 8.3, "LC-ωPBE-D3(BJ)": 7.4}, {"member": "q = 0", "note": "[Ti(C₂H₄NO₂)(OH)₃(H₂O)] + C₂H₅NO₂ ⇌ [Ti(C₂H₄NO₂)₂(OH)₂] + 2 H₂O.", "ωB97M-V": 3.6, "PBE0-D3(BJ)": 4.1, "r²SCAN-D4": 2.6, "LC-ωPBE-D3(BJ)": 4.5, "CCSD(T)": 5.1}, {"member": "q = −2", "note": "[TiO(C₂H₄NO₂)(OH)₃(H₂O)]²⁻ + C₂H₅NO₂ ⇌ [TiO(C₂H₄NO₂)₂(OH)₂]²⁻ + 2 H₂O.", "ωB97M-V": 8.6, "PBE0-D3(BJ)": 8.2, "r²SCAN-D4": 6.8, "LC-ωPBE-D3(BJ)": 9.0, "CCSD(T)": 9.6}], "agreement": {"margin": 0.5, "all methods": {"on_each_member's_sign": {"agree": 3, "disagree": 0}, "on_each_pair's_order": {"agree": 2, "disagree": 1}}, "PBE0-D3(BJ) against ωB97M-V": {"on_each_member's_sign": {"agree": 3, "disagree": 0}, "on_each_pair's_order": {"agree": 2, "disagree": 0, "too_close_to_tell": 1}, "mean_difference": 0.133, "mean_absolute_difference_as_percent_of_the_mean_size": 6.1, "mean_absolute_difference_in_changes_between_members_as_percent_of_their_mean_size": 18.0}, "r²SCAN-D4 against ωB97M-V": {"on_each_member's_sign": {"agree": 3, "disagree": 0}, "on_each_pair's_order": {"agree": 2, "disagree": 1}, "mean_difference": -0.667, "mean_absolute_difference_as_percent_of_the_mean_size": 18.3, "mean_absolute_difference_in_changes_between_members_as_percent_of_their_mean_size": 52.0}, "LC-ωPBE-D3(BJ) against ωB97M-V": {"on_each_member's_sign": {"agree": 3, "disagree": 0}, "on_each_pair's_order": {"agree": 3, "disagree": 0}, "mean_difference": 0.4, "mean_absolute_difference_as_percent_of_the_mean_size": 7.1, "mean_absolute_difference_in_changes_between_members_as_percent_of_their_mean_size": 20.0}, "CCSD(T) against ωB97M-V": {"on_each_member's_sign": {"agree": 2, "disagree": 0}, "on_each_pair's_order": {"agree": 1, "disagree": 0}, "mean_difference": 1.25, "mean_absolute_difference_as_percent_of_the_mean_size": 20.5, "mean_absolute_difference_in_changes_between_members_as_percent_of_their_mean_size": 10.0}}}, {"quantity": "the product's shortest bond from the centre to that ligand, in Å", "methods_and_checks": ["B3LYP-D4 in C-PCM water, with no outer waters. Each species' form was chosen by ωB97M-V, allowing for outer waters, and so needn't be its lowest without them, or in another method."], "members": [{"member": "q = +2", "note": "In [TiO(C₂H₅NO₂)₂(H₂O)₃]²⁺.", "B3LYP-D4": 2.002}, {"member": "q = 0", "note": "In [Ti(C₂H₄NO₂)₂(OH)₂].", "B3LYP-D4": 1.962}, {"member": "q = −2", "note": "In [TiO(C₂H₄NO₂)₂(OH)₂]²⁻.", "B3LYP-D4": 2.152}]}]}